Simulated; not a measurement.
{"formula": "Ba8SrIn2", "space_group": "Imm2", "property": "electric field gradients and quadrupole couplings", "method": {"name": "r²SCAN", "program": "dft", "known_error": "These runs use the DFT code's usual PAW data, as the ground state did."}, "notes": ["The gradients are for atoms at rest. Vzz is the tensor's principal value of largest size. A coupling is the size of eQVzz/h, for the isotope's tabulated quadrupole moment Q (Stone, IAEA, INDC(NDS)-0833, 2021). A site's number counts its element's sites in the structure's order.", "Spin–orbit coupling is left out, which can move the gradients at and beside In. In our tests it moved some heavy elements' by next to nothing, and Bi's in Bi₂Se₃ by over half.", "The gradients are those of the magnetic state, whose order, uneven filling of the orbitals or slight distortion can give a site a gradient or an asymmetry that the structure's symmetry forbids. Where it makes a site's atoms differ, the largest is given. An NQR line leaves out the hyperfine field of that order, which would split it."], "caution": "Some of these results are doubtful; see the notes after them.", "structure": {"cell": {"a": 6.46, "b": 20.634, "c": 8.716}, "sites": [["Ba", "2a", 0, 0, 0], ["Ba", "2b", 0, 0.5, 0.2513], ["Ba", "4d", 0, 0.1763, 0.6483], ["Ba", "4d", 0, 0.2069, 0.101], ["Ba", "4d", 0, 0.3919, 0.7877], ["Sr", "2a", 0, 0, 0.446], ["In", "4d", 0, 0.3345, 0.3942]], "relaxed_in": "r²SCAN", "starting_structure": "a calculated one from the Alexandria database"}, "values": {"sites": {"Ba1": {"Vzz_1e21_V_per_m2": -2.13, "asymmetry": 0.77, "isotope": "137Ba", "quadrupole_coupling_size_MHz": 12.2, "highest_NQR_line_MHz": 6.66}, "Ba2": {"Vzz_1e21_V_per_m2": -12.7, "asymmetry": 0.71, "isotope": "137Ba", "quadrupole_coupling_size_MHz": 72.3, "highest_NQR_line_MHz": 39.1}, "Ba3": {"Vzz_1e21_V_per_m2": 5.39, "asymmetry": 0.32, "isotope": "137Ba", "quadrupole_coupling_size_MHz": 30.7, "highest_NQR_line_MHz": 15.6}, "Ba4": {"Vzz_1e21_V_per_m2": 4.21, "asymmetry": 0.91, "isotope": "137Ba", "quadrupole_coupling_size_MHz": 24.0, "highest_NQR_line_MHz": 13.6}, "Ba5": {"Vzz_1e21_V_per_m2": 6.29, "asymmetry": 0.99, "isotope": "137Ba", "quadrupole_coupling_size_MHz": 35.9, "highest_NQR_line_MHz": 20.7}, "Sr": {"Vzz_1e21_V_per_m2": -1.85, "asymmetry": 0.74, "isotope": "87Sr", "quadrupole_coupling_size_MHz": 13.6, "highest_NQR_line_MHz": 2.17}, "In": {"Vzz_1e21_V_per_m2": 4.6, "asymmetry": 0.16, "Vzz_axis": "at 79° to its shortest bond (to Ba)", "isotope": "115In", "quadrupole_coupling_size_MHz": 85.8, "highest_NQR_line_MHz": 14.3}}}, "ground_state": {"method": "r²SCAN", "program": "dft", "energy_above_hull_meV_per_atom": null, "magnetic_order": "ferromagnetic"}, "notes_on_the_results": {"notes": ["At Ba1, Ba2, Ba3, Ba4, Ba5 and Sr, a coarser mesh of k-points may change the gradient by up to a quarter, or by 0.04 × 10²¹ V/m² where it is small.", "Where the asymmetry is near 1, Vzz's sign and axis say little.", "The remaining notes are on the crystal's structure and ground state.", "DFT often gives a metal weak moments that the real one lacks, so this one's may not be real.", "We don't give the energy above the hull, which is in doubt."]}, "run_times": {"this_property": ["r²SCAN single point with electric field gradients (11 atoms, 320 k-points, spin-polarised): 2.6 min on 16 vCPUs (Intel Xeon).", "r²SCAN single point with electric field gradients on a coarser k-mesh as a check (11 atoms, 200 k-points, spin-polarised): 4.9 min on 4 vCPUs (Intel Xeon).", "Together these used 62 vCPU-minutes."]}}